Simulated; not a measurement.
{"formula": "Hf3CoNi2", "space_group": "P4/mmm", "property": "relaxed structure and formation energy", "method": {"name": "r²SCAN", "program": "our DFT code", "known_error": "On magnetic metals in our tests, it missed measured formation enthalpies by 0.08 eV per atom and volumes by 2% on average. Its competing phases and elements may have used any of our builds. Put on one zero, their energies agreed within 0.13 meV per atom in nine of ten, but about one magnetic run in fifty ended in another state."}, "notes": ["A learned potential took the relaxation's first steps, and DFT finished it. No distortion of lower symmetry was looked for, except any that an order of spins or orbitals brings, so the crystal may be unstable against one.", "The values with spin–orbit coupling rest on a further run, with no atom moved and the spins started along c. All the others leave it out. In our tests on six compounds, our DFT code and VASP differed by 0.01 eV per atom on average in the coupling's effect on the formation energy.", "The hull is built from a list of measured and predicted phases of these elements, in the same method. Most of those were relaxed by a learned potential and then loosely by DFT, which in a few left the potential's cell as it was.", "In our tests the cohesive energies of 22 transition metals missed by 0.4 eV per atom on average, and a compound carries its elements' errors in proportion.", "The states at the Fermi level are averaged over about 0.1 eV.", "A label such as Hf1 counts that element's sites, in the structure's order.", "The formation energy is relative to hcp Hf, ferromagnetic fcc Co (lower in r²SCAN than its usual form) and ferromagnetic fcc Ni.", "Our list of phases has no other structure of this formula, so none was compared.", "r²SCAN puts the magnetic metals Cr, Fe and Co too low in energy beside many of their compounds, so one that has been made can seem unstable, most of all where that element is among its competing phases. In our tests, the formation energies of CoSb, Co₂P, Zr₂Co, HfCo₂, FeGe, FeSi and Cr₃Si lay about 0.1 to 0.2 eV per atom above measured ones, but those of Pt's alloys with Cr or Fe (CrPt₃, FePt, FePt₃ and Fe₃Pt) lay about as far below.", "r²SCAN can give a metal moments that are too large, or that the real one lacks, and can choose the wrong order."], "values": {"formation_energy_eV_per_atom": -0.389, "energy_above_hull_meV_per_atom": 82, "cohesive_energy_eV_per_atom": 5.91, "band_gap_eV": 0.0, "states_at_fermi_level_per_eV_per_atom": 0.62, "unenhanced_sommerfeld_coefficient_mJ_per_K2_per_mol_of_atoms": 1.47, "density_g_per_cm3": 12.46, "volume_Å3_per_atom": 15.81, "magnetic_order": "ferromagnetic", "kind_of_order_is_decided_in_this_method": true, "net_moment_μB_per_formula_unit": 0.79, "formation_energy_with_spin_orbit_eV_per_atom": -0.4, "band_gap_with_spin_orbit_eV": 0.0, "states_at_fermi_level_with_spin_orbit_per_eV_per_atom": 0.59, "dimensions_of_bonding": 3, "is_polar": false, "nearest_neighbours_Å": {"Hf–Ni": 2.73, "Hf–Co": 2.74}, "neighbours": {"Hf1": "8 Ni at 2.75 Å and 6 Hf (4 at 3.15 and 2 at 3.19 Å)", "Hf2": "4 Ni at 2.73 Å, 4 Co at 2.74 Å and 6 Hf (4 at 3.15, 1 at 3.18 and 1 at 3.19 Å)", "Co": "8 Hf at 2.74 Å, 4 Co at 3.15 Å and 2 Ni at 3.16 Å", "Ni": "8 Hf (4 at 2.73 and 4 at 2.75 Å), 5 Ni (4 at 3.15 and 1 at 3.24 Å) and 1 Co at 3.16 Å"}, "lowest_mixture_of_other_formulas": [{"formula": "HfNi", "space_group": "Cmcm", "share_of_atoms": 0.667, "formation_energy_eV_per_atom": -0.5, "structure_is_from": "the Materials Project"}, {"formula": "HfCo", "space_group": "Pm-3m", "share_of_atoms": 0.333, "formation_energy_eV_per_atom": -0.412, "structure_is_from": "the Materials Project"}], "energy_above_that_mixture_meV_per_atom": 82}, "structure": {"cell": {"a": 3.15, "c": 9.563}, "sites": [["Hf", "1a", 0, 0, 0], ["Hf", "2g", 0, 0, 0.3337], ["Co", "1d", 0.5, 0.5, 0.5], ["Ni", "2h", 0.5, 0.5, 0.1695]], "relaxed_in": "r²SCAN", "before_relaxation": {"source": "a calculated one from the Alexandria database", "space_group": "P4/mmm", "cell": {"a": 3.175, "c": 9.47}, "sites": [["Hf", "1a", 0, 0, 0], ["Hf", "2g", 0, 0, 0.3354], ["Co", "1d", 0.5, 0.5, 0.5], ["Ni", "2h", 0.5, 0.5, 0.1721]]}}, "run_times": {"relaxation_and_ground_state": ["The learned potential PET-OMat, first guess at the structure, which DFT may not use (6 atoms): 8 s on 4 vCPUs (AMD EPYC).", "Our DFT code, r²SCAN single point, 10 runs: from 6 s (6 atoms, 100 k-points, spin-polarised) to 33 s (12 atoms, 242 k-points, spin-polarised, light settings) on 4 vCPUs (AMD EPYC), summing to 2.5 min.", "Our DFT code, r²SCAN single point, 6 runs (spin-polarised): from 18 s (12 atoms, 256 k-points, light settings) to 69 s (24 atoms, 242 k-points) on 16 vCPUs (AMD EPYC), summing to 3.5 min.", "Our DFT code, r²SCAN relaxation, 4 runs (spin-polarised): from 13 s (6 atoms, 392 k-points, 5 steps) to 2.0 min (24 atoms, 242 k-points, 5 steps) on 16 vCPUs (AMD EPYC), summing to 2.9 min.", "Our DFT code, r²SCAN single point with band energies (6 atoms, 968 k-points, bands at 234 k-points, spin-polarised): 17 s on 16 vCPUs (AMD EPYC).", "Our DFT code, r²SCAN single point with density of states (6 atoms, 243 k-points, 1,944-point k-mesh for the density of states, spin-polarised): 23 s on 4 vCPUs (AMD EPYC).", "Our DFT code, r²SCAN+SOC single point with density of states (6 atoms, 243 k-points, 1,944-point k-mesh for the density of states): 27 s on 16 vCPUs (AMD EPYC).", "Together these used 2.1 vCPU-hours."]}}